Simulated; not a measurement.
{"material": "NbCrN on β-Ga₂O₃(010)", "family": "contacts to zinc oxide and gallium oxide", "design": {"semiconductor": "beta-Ga2O3", "face": "(010)", "contact": "NbCrN"}, "name": "NbCrN on β-Ga₂O₃(010)", "semiconductor": "beta-Ga2O3", "semiconductor_face": "(010)", "contact": "NbCrN", "contact_structure": "relaxed from COD 1528599", "contact_space_group": "P4/nmm", "spin": "none, so any magnetic order is left out", "terminating_element": null, "segregated_element": null, "method": "Periodic cells of alternating semiconductor and contact, each with two interfaces and its own orientation of the contact, which takes the strain. The learned potential PET-MAD chose each cell's endings and arrangement. The DFT code then relaxed all but the semiconductor's middle in r²SCAN (PAW, 480 eV). A barrier joins r²SCAN's Fermi level to the bulk's HSE06 band edges through the electrostatic potential in that middle. It and the interface energy are means of the cell's two interfaces. The interface energy is against the bulk semiconductor and the strained contact, whose strain energy is the learned potential's, at the chemical potentials given, which are in the middle of any range that is left free, and against the pure element for any added atoms. That with no reservoir has each cell at the potentials that favour it least, of those that the two crystals allow. A relaxation has settled once its forces are under 0.12 eV/Å and the next step promises under 0.03 eV, or once they are under 0.35 eV/Å and two steps have gained under 0.03 eV.", "check_against_measurements": {"summary": "This method failed its comparison with measurements on such contacts. Against published electron barriers of 28 contacts on ZnO and β-Ga₂O₃, it was 0.57 eV off (root mean square), and 0.28 eV too low on average. The difference between two contacts was 0.75 eV off, which is worse than the 0.25 eV of predicting none, as it makes barriers vary with the metal far more than measured ones do. Compounds and interface energies are unchecked. That comparison came before the search was made to favour stoichiometric faces, and a rerun of most of its cases was still worse than predicting none. The calculated gaps of ZnO and β-Ga₂O₃ are only 2.50 and 4.19 eV, against a measured 3.35 (as quoted in Allen's thesis, University of Canterbury, 2008) and 4.88 (as quoted by Mock et al., Physical Review B 96, 245205, 2017), so hole barriers are probably too low. So these values are this method's, and aren't known to be a real contact's.", "properties": {}}, "notes": ["with one cell, the barrier is that of the arrangement found, and another search could give a different one", "every interface is clean and at 0 K; the search lets the outer 3 to 4 Å of each crystal mix, which for a reactive metal can take up most or all of the contact, as that may be only 11 Å thick", "the search is short and can miss the lowest arrangement, and the barriers have no image lowering or band bending", "the k-mesh is shifted to leave out the zone's centre, so states at a band's very edge aren't sampled; a negative barrier means that the Fermi level lies in the band, and its size is rough", "in choosing the cells, any more or less O than a stoichiometric face has was priced at whichever end of the semiconductor's range of chemical potentials favours it least"], "caution": "Some of these results are doubtful; see the notes after them.", "electron_barrier_eV": -0.03, "hole_barrier_eV": 4.21, "hse06_band_gap_eV": 4.19, "interface_energy_J_per_m2": 0.33, "interface_energy_with_no_reservoir_J_per_m2": 1.99, "values_are": "means over the cells", "cells_without_a_result": 0, "barrier_standard_error_eV": 0.27, "barrier_standard_error_is": "from the 0.27 eV by which such a contact's cells usually scatter", "chemical_potentials_against_the_elements_eV": {"Ga": -2.61, "O": -1.74, "Nb": -0.89, "Cr": -0.89, "N": -0.89}, "cells": [{"contact_face": "(001)", "contact_strains_percent": [-1.1, -3.5], "area_angstrom2": 69.1, "formula": "Cr32Ga60N48Nb48O90", "electron_barrier_eV": -0.03, "hole_barrier_eV": 4.21, "interface_energy_J_per_m2": 0.33, "k_mesh": [6, 2, 1], "largest_force_eV_per_angstrom": 0.091, "relaxation_settled": true, "thickest_mixed_layer_angstrom": 0.0, "contact_atoms": 128, "contact_atoms_over_3.6_angstrom_from_the_semiconductors": 96, "structure_from_the_learned_potential": {"lattice_angstrom": [[5.808, 0.0, 0.0], [2.884, 11.902, 0.0], [-1.45, -1.485, 43.37]], "species": ["Nb", "Nb", "Nb", "Nb", "Nb", "Nb", "Nb", "Nb", "N", "N", "N", "N", "N", "N", "N", "N", "N", "N", "N", "N", "N", "N", "N", "N", "Nb", "Nb", "Nb", "Nb", "Nb", "Nb", "Nb", "Nb", "O", "O", "O", "O", "Ga", "Ga", "O", "O", "Ga", "Ga", "Ga", "Ga", "O", "O", "O", "O", "Ga", "Ga", "O", "O", "O", "O", "O", "O", "O", "O", "Ga", "Ga", "Ga", "Ga", "Ga", "Ga", "Ga", "Ga", "O", "O", "O", "O", "O", "O", "Ga", "Ga", "Ga", "Ga", "O", "O", "O", "O", "O", "O", "Ga", "Ga", "Ga", "Ga", "O", "O", "O", "O", "O", "O", "Ga", "Ga", "Ga", "Ga", "O", "O", "O", "O", "O", "O", "Ga", "Ga", "Ga", "Ga", "O", "O", "O", "O", "O", "O", "Ga", "Ga", "Ga", "Ga", "O", "O", "O", "O", "O", "O", "Ga", "Ga", "Ga", "Ga", "O", "O", "O", "O", "O", "O", "Ga", "Ga", "Ga", "Ga", "O", "O", "O", "O", "O", "O", "Ga", "Ga", "Ga", "Ga", "O", "O", "O", "O", "O", "O", "Ga", "Ga", "Ga", "Ga", "O", "O", "O", "O", "O", "O", "O", "O", "Ga", "Ga", "O", "O", "O", "O", "Ga", "Ga", "Ga", "Ga", "O", "O", "Ga", "Ga", "O", "O", "O", "O", "Nb", "Nb", "Nb", "Nb", "Nb", "Nb", "Nb", "Nb", "N", "N", "N", "N", "N", "N", "N", "N", "N", "N", "N", "N", "N", "N", "N", "N", "Nb", "Nb", "Nb", "Nb", "Nb", "Nb", "Nb", "Nb", "Cr", "Cr", "Cr", "Cr", "Cr", "Cr", "Cr", "Cr", "Cr", "Cr", "Cr", "Cr", "Cr", "Cr", "Cr", "Cr", "Nb", "Nb", "Nb", "Nb", "Nb", "Nb", "Nb", "Nb", "N", "N", "N", "N", "N", "N", "N", "N", "N", "N", "N", "N", "N", "N", "N", "N", "Nb", "Nb", "Nb", "Nb", "Nb", "Nb", "Nb", "Nb", "Cr", "Cr", "Cr", "Cr", "Cr", "Cr", "Cr", "Cr", "Cr", "Cr", "Cr", "Cr", "Cr", "Cr", "Cr", "Cr"], "cartesian_positions_angstrom": [[2.882, 7.455, -15.562], [5.805, 4.446, -15.562], [5.8, 7.451, -15.545], [2.886, 4.451, -15.545], [2.911, 1.499, -15.506], [5.776, 10.402, -15.506], [2.898, 10.402, -15.504], [5.787, 1.5, -15.504], [4.343, 5.95, -15.339], [4.341, 8.921, -15.314], [4.346, 2.979, -15.312], [7.242, 8.943, -15.275], [1.445, 2.956, -15.275], [7.248, 5.95, -15.251], [7.236, 11.886, -15.188], [1.45, 0.014, -15.188], [2.916, 7.487, -13.348], [5.774, 4.419, -13.348], [2.906, 4.438, -13.31], [5.779, 7.467, -13.312], [2.937, 10.37, -13.185], [5.755, 10.365, -13.174], [5.747, 1.535, -13.178], [2.933, 1.54, -13.17], [4.341, 5.952, -13.099], [4.336, 11.879, -12.869], [4.349, 0.022, -12.855], [7.257, 8.866, -12.769], [1.428, 3.039, -12.766], [7.247, 5.954, -12.711], [4.312, 3.043, -12.546], [4.376, 8.86, -12.542], [1.409, 4.488, -11.114], [7.276, 7.422, -11.112], [4.35, 11.749, -10.814], [4.332, 0.165, -10.808], [5.483, 5.212, -10.765], [3.203, 6.689, -10.767], [4.328, 3.619, -10.611], [4.362, 8.281, -10.61], [7.338, 10.082, -10.505], [1.35, 1.826, -10.503], [4.342, 10.814, -9.205], [4.348, 1.092, -9.197], [5.94, 9.831, -9.14], [2.75, 2.072, -9.133], [2.932, 5.918, -9.11], [5.765, 5.982, -9.108], [5.631, 7.885, -9.054], [3.061, 4.015, -9.051], [2.711, 10.015, -9.064], [5.978, 1.889, -9.059], [4.414, 11.829, -7.652], [4.28, 0.072, -7.648], [7.1, 8.021, -7.678], [1.592, 3.882, -7.673], [4.247, 3.933, -7.577], [4.445, 7.97, -7.579], [2.865, 7.028, -7.622], [5.826, 4.874, -7.62], [7.328, 10.042, -7.535], [1.364, 1.858, -7.534], [4.348, 10.832, -6.082], [4.343, 1.07, -6.08], [2.992, 4.073, -6.042], [5.697, 7.83, -6.043], [2.739, 9.946, -6.079], [5.952, 1.954, -6.078], [5.931, 9.831, -6.107], [2.76, 2.069, -6.106], [2.844, 6.0, -6.104], [5.852, 5.904, -6.104], [5.802, 4.873, -4.557], [2.89, 7.029, -4.557], [7.328, 10.013, -4.557], [1.364, 1.888, -4.557], [4.192, 3.996, -4.557], [4.5, 7.906, -4.557], [1.58, 3.888, -4.557], [7.111, 8.013, -4.557], [4.309, 0.045, -4.557], [4.382, 11.857, -4.557], [4.339, 10.824, -3.038], [4.352, 1.078, -3.038], [2.982, 4.062, -3.038], [5.709, 7.839, -3.038], [2.729, 9.947, -3.038], [5.962, 1.955, -3.038], [5.926, 9.839, -3.038], [2.766, 2.062, -3.038], [2.847, 5.996, -3.038], [5.844, 5.906, -3.038], [5.802, 4.873, -1.519], [2.89, 7.029, -1.519], [7.328, 10.013, -1.519], [1.364, 1.888, -1.519], [4.192, 3.996, -1.519], [4.5, 7.906, -1.519], [1.58, 3.888, -1.519], [7.111, 8.013, -1.519], [4.309, 0.045, -1.519], [4.382, 11.857, -1.519], [4.339, 10.824, 0.0], [4.352, 1.078, 0.0], [2.982, 4.062, 0.0], [5.709, 7.839, 0.0], [2.729, 9.947, 0.0], [5.962, 1.955, 0.0], [5.926, 9.839, 0.0], [2.766, 2.062, 0.0], [2.847, 5.996, 0.0], [5.844, 5.906, 0.0], [5.802, 4.873, 1.519], [2.89, 7.029, 1.519], [7.328, 10.013, 1.519], [1.364, 1.888, 1.519], [4.192, 3.996, 1.519], [4.5, 7.906, 1.519], [1.58, 3.888, 1.519], [7.111, 8.013, 1.519], [4.309, 0.045, 1.519], [4.382, 11.857, 1.519], [4.339, 10.824, 3.038], [4.352, 1.078, 3.038], [2.982, 4.062, 3.038], [5.709, 7.839, 3.038], [2.729, 9.947, 3.038], [5.962, 1.955, 3.038], [5.926, 9.839, 3.038], [2.766, 2.062, 3.038], [2.847, 5.996, 3.038], [5.844, 5.906, 3.038], [5.802, 4.873, 4.557], [2.89, 7.029, 4.557], [7.328, 10.013, 4.557], [1.364, 1.888, 4.557], [4.192, 3.996, 4.557], [4.5, 7.906, 4.557], [1.58, 3.888, 4.557], [7.111, 8.013, 4.557], [4.309, 0.045, 4.557], [4.382, 11.857, 4.557], [4.348, 10.833, 6.082], [4.343, 1.069, 6.081], [2.992, 4.072, 6.044], [5.698, 7.831, 6.043], [2.738, 9.949, 6.08], [5.953, 1.954, 6.077], [5.931, 9.833, 6.106], [2.761, 2.068, 6.105], [2.846, 6.0, 6.104], [5.853, 5.905, 6.102], [1.364, 1.86, 7.534], [7.328, 10.044, 7.538], [2.868, 7.03, 7.62], [5.824, 4.874, 7.618], [4.448, 7.969, 7.578], [4.244, 3.934, 7.579], [1.59, 3.884, 7.67], [7.102, 8.021, 7.676], [4.281, 0.074, 7.651], [4.414, 11.83, 7.651], [5.979, 1.89, 9.059], [2.711, 10.016, 9.066], [3.055, 4.018, 9.054], [5.636, 7.886, 9.054], [5.764, 5.982, 9.105], [2.932, 5.92, 9.107], [2.749, 2.075, 9.135], [5.941, 9.832, 9.14], [4.347, 1.096, 9.198], [4.342, 10.814, 9.203], [1.349, 1.817, 10.506], [7.338, 10.094, 10.51], [4.363, 8.283, 10.606], [4.328, 3.619, 10.61], [5.492, 5.21, 10.761], [3.2, 6.693, 10.763], [4.334, 0.172, 10.811], [4.354, 11.744, 10.816], [7.273, 7.43, 11.103], [1.417, 4.474, 11.102], [4.374, 8.862, 12.537], [4.316, 3.04, 12.541], [7.249, 5.953, 12.702], [1.431, 3.038, 12.76], [7.258, 8.865, 12.765], [4.347, 0.019, 12.868], [4.337, 11.881, 12.878], [4.343, 5.952, 13.087], [2.936, 1.541, 13.17], [5.75, 1.534, 13.177], [5.755, 10.359, 13.179], [2.939, 10.366, 13.185], [2.908, 4.436, 13.305], [5.781, 7.464, 13.307], [5.776, 4.419, 13.342], [2.918, 7.486, 13.344], [1.451, 0.017, 15.185], [7.238, 11.887, 15.184], [7.249, 5.952, 15.246], [7.243, 8.944, 15.275], [1.446, 2.958, 15.272], [4.348, 2.982, 15.306], [4.342, 8.921, 15.312], [4.344, 5.952, 15.336], [5.788, 1.502, 15.504], [2.901, 10.401, 15.506], [5.777, 10.402, 15.507], [2.912, 1.502, 15.507], [2.888, 4.453, 15.542], [5.8, 7.451, 15.545], [5.806, 4.449, 15.559], [2.883, 7.456, 15.561], [4.342, 8.94, 17.335], [7.244, 8.94, 17.321], [4.355, 0.004, 17.258], [4.349, 2.972, 17.331], [4.345, 5.956, 17.335], [1.451, 0.006, 17.258], [1.446, 2.972, 17.318], [7.249, 5.956, 17.316], [2.885, 10.425, 18.575], [5.791, 10.425, 18.575], [2.899, 1.484, 18.572], [2.895, 4.466, 18.595], [2.89, 7.443, 18.597], [5.806, 1.483, 18.572], [5.801, 4.466, 18.595], [5.796, 7.444, 18.597], [4.339, 8.932, 20.338], [7.243, 8.932, 20.338], [4.354, 0.0, 20.32], [4.349, 2.974, 20.333], [4.344, 5.954, 20.345], [1.45, 0.001, 20.32], [1.445, 2.974, 20.334], [7.248, 5.954, 20.341], [2.885, 10.418, 20.652], [5.788, 10.418, 20.652], [2.9, 1.485, 20.646], [2.894, 4.462, 20.659], [2.889, 7.443, 20.664], [5.804, 1.485, 20.646], [5.799, 4.462, 20.659], [5.794, 7.443, 20.664], [4.338, 8.933, 22.72], [7.242, 8.934, 22.72], [4.353, 0.001, 22.715], [4.348, 2.975, 22.703], [4.343, 5.956, 22.707], [1.449, 0.001, 22.715], [1.444, 2.975, 22.703], [7.247, 5.956, 22.707], [2.884, 10.42, 23.049], [5.787, 10.419, 23.049], [2.899, 1.487, 23.032], [2.894, 4.465, 23.024], [2.888, 7.445, 23.035], [5.802, 1.487, 23.032], [5.798, 4.465, 23.028], [5.793, 7.446, 23.035], [4.34, 8.94, 24.794], [7.242, 8.941, 24.794], [4.355, -0.001, 24.792], [4.35, 2.98, 24.77], [4.345, 5.958, 24.772], [1.448, -0.001, 24.793], [1.444, 2.98, 24.77], [7.247, 5.957, 24.772], [2.884, 10.42, 26.109], [5.788, 10.419, 26.108], [2.898, 1.484, 26.034], [2.894, 4.468, 26.032], [2.891, 7.452, 26.034], [5.803, 1.484, 26.048], [5.798, 4.468, 26.05], [5.794, 7.453, 26.048]]}, "structure_relaxed_in_r2scan": {"lattice_angstrom": [[5.808, 0.0, 0.0], [2.884, 11.902, 0.0], [-1.449, -1.487, 43.343]], "species": ["Nb", "Nb", "Nb", "Nb", "Nb", "Nb", "Nb", "Nb", "N", "N", "N", "N", "N", "N", "N", "N", "N", "N", "N", "N", "N", "N", "N", "N", "Nb", "Nb", "Nb", "Nb", "Nb", "Nb", "Nb", "Nb", "O", "O", "O", "O", "Ga", "Ga", "O", "O", "Ga", "Ga", "Ga", "Ga", "O", "O", "O", "O", "Ga", "Ga", "O", "O", "O", "O", "O", "O", "O", "O", "Ga", "Ga", "Ga", "Ga", "Ga", "Ga", "Ga", "Ga", "O", "O", "O", "O", "O", "O", "Ga", "Ga", "Ga", "Ga", "O", "O", "O", "O", "O", "O", "Ga", "Ga", "Ga", "Ga", "O", "O", "O", "O", "O", "O", "Ga", "Ga", "Ga", "Ga", "O", "O", "O", "O", "O", "O", "Ga", "Ga", "Ga", "Ga", "O", "O", "O", "O", "O", "O", "Ga", "Ga", "Ga", "Ga", "O", "O", "O", "O", "O", "O", "Ga", "Ga", "Ga", "Ga", "O", "O", "O", "O", "O", "O", "Ga", "Ga", "Ga", "Ga", "O", "O", "O", "O", "O", "O", "Ga", "Ga", "Ga", "Ga", "O", "O", "O", "O", "O", "O", "Ga", "Ga", "Ga", "Ga", "O", "O", "O", "O", "O", "O", "O", "O", "Ga", "Ga", "O", "O", "O", "O", "Ga", "Ga", "Ga", "Ga", "O", "O", "Ga", "Ga", "O", "O", "O", "O", "Nb", "Nb", "Nb", "Nb", "Nb", "Nb", "Nb", "Nb", "N", "N", "N", "N", "N", "N", "N", "N", "N", "N", "N", "N", "N", "N", "N", "N", "Nb", "Nb", "Nb", "Nb", "Nb", "Nb", "Nb", "Nb", "Cr", "Cr", "Cr", "Cr", "Cr", "Cr", "Cr", "Cr", "Cr", "Cr", "Cr", "Cr", "Cr", "Cr", "Cr", "Cr", "Nb", "Nb", "Nb", "Nb", "Nb", "Nb", "Nb", "Nb", "N", "N", "N", "N", "N", "N", "N", "N", "N", "N", "N", "N", "N", "N", "N", "N", "Nb", "Nb", "Nb", "Nb", "Nb", "Nb", "Nb", "Nb", "Cr", "Cr", "Cr", "Cr", "Cr", "Cr", "Cr", "Cr", "Cr", "Cr", "Cr", "Cr", "Cr", "Cr", "Cr", "Cr"], "cartesian_positions_angstrom": [[2.888, 7.472, -15.56], [5.8, 4.432, -15.562], [5.79, 7.464, -15.551], [2.898, 4.44, -15.553], [2.909, 1.524, -15.517], [5.78, 10.38, -15.515], [2.896, 10.377, -15.507], [5.792, 1.526, -15.509], [4.344, 5.952, -15.331], [4.342, 8.926, -15.309], [4.346, 2.978, -15.313], [7.24, 8.933, -15.269], [1.449, 2.971, -15.272], [7.248, 5.952, -15.206], [7.238, 11.894, -15.19], [1.451, 0.01, -15.189], [2.941, 7.516, -13.352], [5.748, 4.386, -13.354], [2.938, 4.412, -13.297], [5.75, 7.491, -13.296], [2.949, 10.341, -13.111], [5.743, 10.335, -13.1], [5.739, 1.563, -13.113], [2.946, 1.569, -13.102], [4.344, 5.951, -13.02], [4.337, 11.861, -12.982], [4.351, 0.043, -12.984], [7.255, 8.88, -12.773], [1.434, 3.023, -12.774], [7.248, 5.951, -12.823], [4.314, 3.053, -12.469], [4.375, 8.85, -12.468], [1.428, 4.523, -11.179], [7.26, 7.38, -11.178], [4.351, 11.77, -10.811], [4.339, 0.133, -10.812], [5.536, 5.268, -10.77], [3.153, 6.634, -10.77], [4.339, 3.649, -10.548], [4.35, 8.253, -10.548], [7.34, 10.11, -10.523], [1.35, 1.793, -10.522], [4.336, 10.834, -9.224], [4.355, 1.068, -9.224], [5.932, 9.838, -9.075], [2.758, 2.064, -9.074], [2.903, 5.888, -9.083], [5.786, 6.013, -9.083], [5.589, 7.912, -9.061], [3.102, 3.99, -9.059], [2.713, 10.013, -9.039], [5.977, 1.89, -9.039], [4.406, 11.832, -7.641], [4.284, 0.07, -7.641], [7.087, 8.014, -7.624], [1.604, 3.887, -7.624], [4.261, 3.958, -7.552], [4.431, 7.943, -7.553], [2.848, 7.009, -7.618], [5.844, 4.893, -7.618], [7.324, 10.043, -7.549], [1.366, 1.859, -7.549], [4.343, 10.835, -6.099], [4.348, 1.067, -6.099], [2.994, 4.065, -6.069], [5.697, 7.837, -6.069], [2.729, 9.963, -6.06], [5.962, 1.938, -6.06], [5.925, 9.838, -6.07], [2.766, 2.064, -6.07], [2.842, 5.992, -6.08], [5.849, 5.91, -6.08], [5.802, 4.873, -4.557], [2.89, 7.029, -4.557], [7.328, 10.013, -4.557], [1.364, 1.888, -4.557], [4.192, 3.996, -4.557], [4.5, 7.906, -4.557], [1.58, 3.888, -4.557], [7.111, 8.013, -4.557], [4.309, 0.045, -4.557], [4.382, 11.857, -4.557], [4.339, 10.824, -3.038], [4.352, 1.078, -3.038], [2.982, 4.062, -3.038], [5.709, 7.839, -3.038], [2.729, 9.947, -3.038], [5.962, 1.955, -3.038], [5.926, 9.839, -3.038], [2.766, 2.062, -3.038], [2.847, 5.996, -3.038], [5.844, 5.906, -3.038], [5.802, 4.873, -1.519], [2.89, 7.029, -1.519], [7.328, 10.013, -1.519], [1.364, 1.888, -1.519], [4.192, 3.996, -1.519], [4.5, 7.906, -1.519], [1.58, 3.888, -1.519], [7.111, 8.013, -1.519], [4.309, 0.045, -1.519], [4.382, 11.857, -1.519], [4.339, 10.824, 0.0], [4.352, 1.078, 0.0], [2.982, 4.062, 0.0], [5.709, 7.839, 0.0], [2.729, 9.947, 0.0], [5.962, 1.955, 0.0], [5.926, 9.839, 0.0], [2.766, 2.062, 0.0], [2.847, 5.996, 0.0], [5.844, 5.906, 0.0], [5.802, 4.873, 1.519], [2.89, 7.029, 1.519], [7.328, 10.013, 1.519], [1.364, 1.888, 1.519], [4.192, 3.996, 1.519], [4.5, 7.906, 1.519], [1.58, 3.888, 1.519], [7.111, 8.013, 1.519], [4.309, 0.045, 1.519], [4.382, 11.857, 1.519], [4.339, 10.824, 3.038], [4.352, 1.078, 3.038], [2.982, 4.062, 3.038], [5.709, 7.839, 3.038], [2.729, 9.947, 3.038], [5.962, 1.955, 3.038], [5.926, 9.839, 3.038], [2.766, 2.062, 3.038], [2.847, 5.996, 3.038], [5.844, 5.906, 3.038], [5.802, 4.873, 4.557], [2.89, 7.029, 4.557], [7.328, 10.013, 4.557], [1.364, 1.888, 4.557], [4.192, 3.996, 4.557], [4.5, 7.906, 4.557], [1.58, 3.888, 4.557], [7.111, 8.013, 4.557], [4.309, 0.045, 4.557], [4.382, 11.857, 4.557], [4.343, 10.835, 6.099], [4.348, 1.067, 6.099], [2.994, 4.065, 6.069], [5.698, 7.837, 6.069], [2.729, 9.963, 6.06], [5.962, 1.939, 6.06], [5.926, 9.838, 6.07], [2.765, 2.064, 6.07], [2.843, 5.993, 6.081], [5.848, 5.909, 6.081], [1.366, 1.858, 7.549], [7.325, 10.044, 7.549], [2.848, 7.009, 7.619], [5.844, 4.893, 7.619], [4.43, 7.944, 7.552], [4.261, 3.958, 7.552], [1.604, 3.886, 7.625], [7.087, 8.016, 7.625], [4.281, 0.071, 7.642], [4.41, 11.831, 7.642], [5.976, 1.89, 9.04], [2.714, 10.012, 9.04], [3.102, 3.991, 9.061], [5.589, 7.912, 9.061], [5.788, 6.013, 9.084], [2.903, 5.889, 9.084], [2.758, 2.065, 9.075], [5.933, 9.837, 9.074], [4.354, 1.068, 9.224], [4.336, 10.834, 9.224], [1.35, 1.793, 10.524], [7.341, 10.11, 10.524], [4.351, 8.254, 10.549], [4.339, 3.649, 10.55], [5.537, 5.269, 10.772], [3.153, 6.634, 10.771], [4.339, 0.133, 10.812], [4.352, 11.77, 10.812], [7.26, 7.38, 11.18], [1.43, 4.524, 11.18], [4.375, 8.85, 12.469], [4.314, 3.054, 12.47], [7.249, 5.953, 12.824], [1.434, 3.023, 12.775], [7.255, 8.881, 12.776], [4.349, 0.044, 12.984], [4.34, 11.86, 12.984], [4.345, 5.953, 13.021], [2.946, 1.569, 13.102], [5.739, 1.563, 13.113], [5.744, 10.334, 13.103], [2.95, 10.341, 13.114], [2.938, 4.414, 13.298], [5.751, 7.492, 13.299], [5.748, 4.388, 13.355], [2.942, 7.518, 13.356], [1.451, 0.01, 15.191], [7.238, 11.894, 15.191], [7.249, 5.952, 15.209], [7.24, 8.933, 15.275], [1.449, 2.971, 15.271], [4.347, 2.978, 15.311], [4.343, 8.926, 15.316], [4.345, 5.952, 15.334], [5.793, 1.527, 15.509], [2.897, 10.378, 15.511], [5.78, 10.38, 15.519], [2.909, 1.524, 15.517], [2.899, 4.441, 15.554], [5.791, 7.464, 15.555], [5.8, 4.433, 15.562], [2.889, 7.472, 15.564], [4.342, 8.938, 17.34], [7.243, 8.938, 17.326], [4.355, -0.001, 17.255], [4.348, 2.966, 17.337], [4.345, 5.953, 17.342], [1.45, 0.002, 17.256], [1.446, 2.966, 17.322], [7.249, 5.953, 17.308], [2.885, 10.42, 18.574], [5.79, 10.421, 18.574], [2.899, 1.483, 18.57], [2.893, 4.462, 18.59], [2.89, 7.442, 18.595], [5.804, 1.484, 18.569], [5.8, 4.464, 18.592], [5.796, 7.444, 18.594], [4.34, 8.931, 20.332], [7.244, 8.93, 20.329], [4.355, -0.0, 20.313], [4.35, 2.976, 20.326], [4.345, 5.954, 20.337], [1.451, -0.0, 20.313], [1.445, 2.977, 20.324], [7.248, 5.954, 20.331], [2.885, 10.417, 20.651], [5.789, 10.417, 20.652], [2.9, 1.487, 20.641], [2.895, 4.464, 20.656], [2.89, 7.443, 20.664], [5.805, 1.486, 20.642], [5.8, 4.465, 20.659], [5.795, 7.443, 20.664], [4.34, 8.931, 22.704], [7.243, 8.932, 22.704], [4.355, 0.0, 22.694], [4.35, 2.975, 22.682], [4.345, 5.953, 22.69], [1.45, 0.0, 22.694], [1.445, 2.974, 22.682], [7.248, 5.953, 22.687], [2.885, 10.418, 23.033], [5.789, 10.418, 23.032], [2.9, 1.487, 23.014], [2.895, 4.464, 23.009], [2.89, 7.441, 23.019], [5.804, 1.488, 23.016], [5.8, 4.464, 23.014], [5.795, 7.441, 23.022], [4.34, 8.934, 24.776], [7.244, 8.933, 24.776], [4.355, -0.002, 24.772], [4.35, 2.975, 24.751], [4.347, 5.956, 24.756], [1.45, -0.004, 24.771], [1.444, 2.973, 24.752], [7.248, 5.953, 24.754], [2.885, 10.418, 26.09], [5.79, 10.415, 26.09], [2.898, 1.479, 26.005], [2.895, 4.464, 26.003], [2.892, 7.451, 26.008], [5.805, 1.479, 26.02], [5.799, 4.464, 26.038], [5.794, 7.451, 26.023]]}}], "notes_on_the_results": {"notes": ["at electron barriers under 0.31 eV the Fermi level is inside r²SCAN's own conduction band, whose electrons may hold the barrier up", "the search could add or remove atoms at the chemical potentials given, as if from a reservoir, and the interface energy includes what that gained; had the two crystals been their only source, with pure elements left over, the same cells would give 1.99 J/m², or less if those elements reacted in turn", "the valence edge is the highest level on the k-mesh, without spin–orbit coupling, so the gap and the hole barrier may be a little over this method's converged values"]}, "run_times": ["structure search with the learned potential PET-MAD (278 atoms): 1,421 s on 16 vCPUs (AMD EPYC).", "r²SCAN relaxation (278 atoms): 734 s on 16 vCPUs (Intel Xeon).", "r²SCAN single point (278 atoms): 861 s on 60 vCPUs (Intel Xeon)."]}